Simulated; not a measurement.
{"formula": "CaMgSn", "space_group": "P2_1/m", "property": "effective masses", "method": {"name": "r²SCAN without spin–orbit coupling or phonons, as the bare bands' conductivity masses, averaged over each edge's carriers at 300 K", "program": "The DFT code and BoltzTraP2 26.3.1"}, "notes": ["A carrier's mass is the harmonic mean over directions.", "The distance to the next band is the least at one k-point, among the states within 0.1 eV of the edge.", "Spin–orbit coupling on its heavy atoms can change the masses markedly.", "The remaining notes are on the crystal's structure and ground state.", "The ground state's two gaps alone don't show whether spin–orbit coupling has inverted the bands.", "With spin–orbit coupling a gap in r²SCAN is usually too narrow, unless the bands are inverted, so it needn't be nearer the real one than the gap without."], "caution": "Some of these results are doubtful; see the notes after them.", "structure": {"cell": {"a": 7.737, "b": 4.695, "c": 13.335, "beta": 90.11}, "sites": [["Ca", "2e", 0.0104, 0.25, 0.2966], ["Ca", "2e", 0.5219, 0.25, 0.3769], ["Ca", "2e", 0.655, 0.25, 0.0856], ["Mg", "2e", 0.0102, 0.25, 0.9072], ["Mg", "2e", 0.1485, 0.25, 0.5405], ["Mg", "2e", 0.6479, 0.25, 0.7919], ["Sn", "2e", 0.2336, 0.25, 0.0886], ["Sn", "2e", 0.2743, 0.25, 0.7498], ["Sn", "2e", 0.7659, 0.25, 0.5791]], "relaxed_in": "r²SCAN", "starting_structure": "a calculated one from the Alexandria database"}, "values": {"electron_mass_mₑ": 0.22, "electron_masses_by_direction_mₑ": {"along b": 0.087, "at 21° from [10−1]": 0.89, "at 8° from [101]": 1.0}, "electron_density_of_states_mass_mₑ": 0.42, "effective_density_of_conduction_states_at_300_K_per_cm3": 6.9e+18, "conduction_bottom_at": "Γ", "distance_to_the_next_conduction_band_eV": 0.31, "hole_mass_mₑ": 0.37, "hole_masses_by_direction_mₑ": {"along b": 0.24, "at 29° from a": 0.46, "along [101]": 0.58}, "hole_density_of_states_mass_mₑ": 0.56, "effective_density_of_valence_states_at_300_K_per_cm3": 1e+19, "valence_top_at": "Γ", "distance_to_the_next_valence_band_eV": 0.0}, "ground_state": {"method": "r²SCAN", "program": "dft", "energy_above_hull_meV_per_atom": 0, "magnetic_order": "none"}, "notes_on_the_results": {"notes": ["Spin–orbit coupling may invert these bands, which would make these masses false.", "The remaining notes are on the crystal's structure and ground state.", "In r²SCAN, a gap as narrow as this crystal's is often half the real one, or less."], "on_the_method": {"known_error": "Spin–orbit coupling takes much of this crystal's gap, so these masses can be far off, which our tests don't cover."}}, "run_times": {"this_property": ["r²SCAN single point with band energies, 6 runs (18 atoms, 60 k-points): from 14 s (bands at 40 k-points) to 39 s (bands at 320 k-points) on 16 vCPUs (AMD EPYC), summing to 2.7 min.", "BoltzTraP2, band interpolation and Boltzmann transport (18 atoms, 7 bands, 711 irreducible k-points): 36 s on 4 vCPUs (AMD EPYC).", "Together these used 46 vCPU-minutes."]}}